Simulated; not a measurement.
{"formula": "Y2FeSi2", "space_group": "Immm", "property": "altermagnetism and spin splitting", "method": {"name": "r²SCAN", "program": "dft", "known_error": "Its classing of a given order agreed with a second analysis for all 137 antiferromagnets in our tests, so it is as sure as the calculated order and structure."}, "notes": ["In the calculated order, spins are opposed in all of the Fe–Fe pairs at 4.00 Å and in none at 5.55 Å. The real crystal's pattern can be another.", "The remaining notes are on the crystal's structure and ground state.", "r²SCAN puts the magnetic metals Cr, Fe and Co too low in energy beside many of their compounds, so one that has been made can seem unstable, most of all where that element is among its competing phases.", "r²SCAN can give a metal moments that are too large, or that the real one lacks, and can choose the wrong order."], "caution": "The crystal's structure or ground state is in some doubt; see the notes after the results.", "structure": {"cell": {"a": 4.001, "b": 5.554, "c": 8.833}, "sites": [["Y", "4i", 0, 0, 0.3044], ["Fe", "2b", 0, 0.5, 0.5], ["Si", "4g", 0, 0.232, 0]], "relaxed_in": "r²SCAN", "starting_structure": "a calculated one from the Alexandria database"}, "values": {"is_altermagnet": false, "largest_spin_moment_within_a_sphere_μB": 2.46}, "ground_state": {"method": "r²SCAN", "program": "dft", "energy_above_hull_meV_per_atom": 65, "magnetic_order": "antiferromagnetic"}, "notes_on_the_results": {"notes": ["It isn't an altermagnet, since a translation takes one spin's atoms to the other's, which makes the two spins' bands the same at every k-point. None of the orders that were searched is one.", "The remaining notes are on the crystal's structure and ground state.", "Another structure of this formula, one from the Materials Project in space group C2/m, lies 42 meV per atom below the crystal."]}}